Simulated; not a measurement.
{"formula": "MgTe", "space_group": "F-43m", "property": "point defect", "of": {"defect": "interstitial Te"}, "method": {"name": "DD-RSH-CAM supercell at one k-point, with the atoms held where r²SCAN+rVV10 left them after a search in PBEsol, and corrected for its size", "program": "VASP 6.6.1, with our DFT code for the band gap and the permittivities, and pydefect 0.10.1 for the correction", "known_error": "This sort of defect wasn't checked systematically, but donors' levels deeper than 0.1 eV were 0.4 eV from measured ones on average, and anion vacancies' 0.2 eV."}, "notes": ["Charges from +4 to −2 were calculated, in a supercell of 54 atoms whose images lie 13.7 Å apart. There, at one mean-value k-point, away from Γ, VASP relaxed 27 defect structures with PBEsol, and then, with r²SCAN+rVV10, the best at each charge that the defect held. A relaxation stops, often at its first step in the second functional, once it is predicted to gain under 4 meV more in the first or 8 meV in the second, and that gain is counted. One that runs out of steps may have up to 50 meV left. The size correction (after Kumagai and Oba) uses a static permittivity of 7.2.", "VASP then ran DD-RSH-CAM on seven of the defect's structures and on the perfect cell, with the atoms held. Those are the states that were stable in r²SCAN or might become so, and the hybrid hasn't tested any other charge. The valence-band top is the perfect cell's highest level, moved by r²SCAN's step from its k-point to the true top, and the gap of 4.0 eV is DD-RSH-CAM's by our DFT code. These values leave out spin–orbit coupling, which narrows the ground state's gap by 0.26 eV. DD-RSH-CAM's share of exact exchange falls from 100% at short range to 20% at long range, which is the inverse of the crystal's electronic permittivity, and is half way between at 0.4 Å.", "The remaining notes are on the crystal's structure and ground state.", "The gap in r²SCAN+rVV10 is typically 20 to 30% too narrow, by our tests.", "With spin–orbit coupling a gap in r²SCAN+rVV10 is usually too narrow, so it needn't be nearer the real one than the gap without."], "caution": "Some of these results are doubtful; see the notes after them.", "values": {"host_band_gap_eV": 4.04, "stable_charges": [3, 2, 0, -2], "further_charges_may_be_stable": true, "transition_levels": [{"charges": "+3/+2", "above_valence_band_eV": 0.03, "below_conduction_band_eV": 4.01}, {"charges": "+2/0", "above_valence_band_eV": 0.94, "below_conduction_band_eV": 3.1}, {"charges": "0/-2", "above_valence_band_eV": 3.47, "below_conduction_band_eV": 0.56}]}, "structure": {"cell": {"a": 6.441}, "sites": [["Mg", "4a", 0, 0, 0], ["Te", "4c", 0.25, 0.25, 0.25]], "relaxed_in": "r²SCAN+rVV10", "starting_structure": "a calculated one from the Open Quantum Materials Database"}, "ground_state": {"method": "r²SCAN+rVV10", "program": "our DFT code", "energy_above_hull_meV_per_atom": 0, "magnetic_order": "none"}, "notes_on_the_results": {"notes": ["As the Fermi level rises through the gap, the defect's charge goes from +3 to +2, then 0, then −2. (+3/+2) lies 0.03 eV above the valence-band top and 4.01 eV below the conduction-band bottom. (+2/0) lies 0.94 eV above the valence-band top and 3.10 eV below the conduction-band bottom. It takes more than one electron at once, but there the charge +1 lies 0.09 eV higher, so near that a negative U isn't shown. (0/−2) lies 3.47 eV above the valence-band top and 0.56 eV below the conduction-band bottom. It takes more than one electron at once (negative U), and there the charge −1 lies 0.45 eV higher.", "Counting from the valence-band top, the study from r²SCAN+rVV10's energies, in HSE06's gap of 3.3 eV, has (+2/0) at 0.62 eV; (0/−2) at 3.10 eV. That puts (+2/0) 2.71 eV and (0/−2) 0.23 eV below HSE06's conduction-band bottom.", "At a charge of −2, it has 4 Mg at 2.68 Å. At a charge of 0, it has 3 Mg at 2.66 to 2.92 Å and 1 Te at 2.81 Å, and one Te atom has moved 1.4 Å away from it. At a charge of +2, it has 3 Te at 2.83 to 3.22 Å and 1 Mg at 3.14 Å, and one Mg atom has moved 2.6 Å away from it. At a charge of +3, with one unpaired electron and 88% of the atoms' spin on two Te, it has 3 Te at 2.81 to 3.21 Å, and one Mg atom has moved 3.1 Å away from it.", "That near the valence-band top, and at so high a charge, (+3/+2) may not lie in the gap at all, given the error of the correction for the cell's size.", "Each charge's spin was chosen in PBEsol, at a k-point that splits degenerate levels, so a higher one may be the true one. At a charge of +2 and +3 it has pushed one Mg so far that it may have taken that atom's site, and left that atom as the interstitial. The two may then cost less apart. Only the nearest neighbours are listed, so longer bonds may be left out."]}, "run_times": {"this_property": ["Our DFT code, r²SCAN DFPT permittivity and Born charges with their ground state (2 atoms, 5×5×5 k-mesh, further k-points of its own for the field's response): 4 s on 4 vCPUs (Intel Xeon 6975P-C).", "Our DFT code, RPA@r²SCAN dielectric matrix at one q-point with its ground state (2 atoms, 2×2×2 k-mesh, 600 empty bands, 150 eV screening cutoff): 4 s on 4 vCPUs (AMD EPYC).", "Our DFT code, DD-RSH-CAM single point (2 atoms, 4×4×4 k-mesh): 5 s on 16 vCPUs (AMD EPYC).", "Our DFT code, r²SCAN single point, 2 runs (2 atoms): 3 s (5×5×5 k-mesh) and 4 s (8×8×8 k-mesh) on 4 vCPUs (Intel Xeon).", "Our DFT code, r²SCAN single point with band energies, 3 runs (2 atoms): from 3 s (5×5×5 k-mesh, bands at 11 k-points) to 6 s (7×7×7 k-mesh, bands at 4 k-points) on 4 vCPUs, summing to 13 s.", "Our DFT code, HSE06 single point (2 atoms, 4×4×4 k-mesh): 6 s on 16 vCPUs (AMD EPYC).", "Our DFT code, r²SCAN DFPT Γ-point phonons, permittivity and Born charges with their ground state (2 atoms, 5×5×5 k-mesh, further k-points of its own for the field's response): 11 s on 4 vCPUs (AMD EPYC).", "pydefect, finite-size charge corrections, 40 runs: 2 to 3 s each on 4 vCPUs, summing to 89 s.", "Its runs, timed or not, include those on the perfect crystal, and the semilocal search for the defect's structures."]}}